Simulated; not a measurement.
{"material": "amorphous SiO₂/largely crystalline HfO₂ with an oxide layer of 75% U and 25% Yb", "family": "dipole layers between amorphous silica and largely crystalline hafnia", "design": {"dopant": "U", "codopant": "Yb", "share": 25}, "added_cations_1e14_per_cm2": {"U": 5.44, "Yb": 1.81}, "method": "Learned potentials made this structure. NEP89 quenched the two films, and PET-MAD relaxed them, and then, with every mass set to 25 u, melted the middle of the stack at 5000 K, held it at 3200 K for 4.5 ps, cooled it to 1400 K in 9 ps and then to 100 K, and relaxed it. r²SCAN in VASP at 420 eV (PAW, Γ point, dipole correction) then relaxed it for up to 12 steps, towards 0.12 eV/Å. Atoms tagged 0 stayed where the potentials put them, and those tagged 2 moved as one body. A threshold shift is the vacuum step of a blank, which is the same stack with a layer of HfO₂, less this stack's. The learned potential is poor for open 4f shells, so it melted Lu in place of Yb, and only the DFT relaxation tells the two apart. There Yb is trivalent, with its 4f electrons held in the core, so their levels are left out of the gap. Our DFT code has no PAW file of Eu, Gd or Yb with 4f in the core, so VASP calculated these cells. The undoped ones are our DFT code's.", "check_against_measurements": "This method missed its check: for six elements, differences between mean shifts were 0.32 V off, where 0.25 was allowed and predicting no change gives 0.44. That supports a large change's direction, and not its size. The other quantities are unchecked. No measured shift was compared for U. No measured shift was compared for Yb.", "limits": "There is no silicon channel, gate metal or fixed charge, and the layer was put at the interface by hand. The potentials have no explicit long-range electrostatics. PET-MAD's energies favour large dipoles more than r²SCAN's do, so it probably exaggerates differences between layers. The slab's free faces can set its gap. The melt's height is fixed by an assumed volume for each oxide, which the added thickness mostly repeats.", "note": "This is one small glass. Its step scatters from glass to glass by 0.6 to 1.2 V, depending on the layer, so only the mean of many is a prediction. A state's shares are of its weight inside VASP's PAW spheres, and another division would give other shares.", "zero_of_the_shifts": "The blank only adds HfO₂ to HfO₂, which should shift nothing, yet its vacuum step lies 0.26 ± 0.05 V from that of the stack with no layer, for an unknown cause. So the zero of these shifts is unsure by about that much, and those from the blank were mostly more negative than the measured ones. This layer's mean shift is negative from the blank and positive from the stack with no layer, so the calculation doesn't show which way it moves a threshold.", "threshold_shift_of_all_cells_V": {"mean": -0.079, "standard_error": 0.065, "cells": 127, "mean_from_the_stack_with_no_layer": 0.186}, "r2SCAN": {"vacuum_step_hafnia_less_silica_eV": -1.075, "slab_gap_eV": 1.005, "highest_filled_state_shares": {"O": 0.95, "Si": 0.0, "Hf": 0.04, "U": 0.01, "Yb": 0.0}, "lowest_empty_state_shares": {"O": 0.01, "Si": 0.0, "Hf": 0.0, "U": 0.99, "Yb": 0.0}, "threshold_shift_V": -0.754, "largest_force_left_eV_per_angstrom": 0.179, "dopants": {"U": {"effective_coordination_number": 4.12, "oxygen_bond_angstrom": 1.999, "share_of_its_oxygens_on_Si": 0.22, "share_of_its_oxygens_on_Hf": 0.3}, "Yb": {"effective_coordination_number": 5.55, "oxygen_bond_angstrom": 2.215, "share_of_its_oxygens_on_Si": 0.58, "share_of_its_oxygens_on_Hf": 0.33}}, "Si_O_Si_bridges": 41, "oxygens_on_one_Si": 14, "O_O_bonds": 0}, "structure_from_the_learned_potentials": {"cell_angstrom": [10.5, 10.5, 30.0], "elements": "O O Si O O Si O O O O Si Si O Si O O Si Si Si O Si O O O Si Si O O O O Si Si O O O O Si O O O O O Si O Si Si O Si O O O O Si O O O O O O O O Si O Si Si Si O O Si O O O O O Hf O O O O O O Hf Hf Hf Hf O Hf Hf O O O O O O O Hf O Hf O O O O O O Hf O Hf Hf O O Hf O Hf O O O O O Hf Hf Hf O O Hf O O O Hf O O O Hf Hf O O Hf O O O O Hf Hf O O O U O O O O O O Yb U U O Yb O O O O O U U O O O O U O O O O", "tags": "10011100110111100111001010010100011010000001010000110001011001111111010121122121211112211111222221211221122211222122111111112222111221221211222211111111111111111111111111111", "positions_angstrom": [[0.51, 8.645, 10.197], [4.109, 6.675, 7.268], [1.584, 4.051, 7.791], [0.975, 7.801, 12.663], [8.991, 3.895, 11.973], [1.476, 6.463, 13.438], [2.352, 7.379, 5.515], [8.678, 5.124, 7.408], [2.789, 1.564, 9.855], [8.877, 3.531, 9.482], [1.629, 8.667, 6.235], [9.476, 5.367, 12.43], [2.892, 6.157, 12.725], [1.956, 8.442, 9.453], [7.609, 1.749, 10.783], [1.655, 8.47, 7.861], [7.398, 9.168, 8.324], [3.589, 6.783, 11.375], [9.029, 0.634, 17.442], [1.664, 0.339, 19.015], [3.836, 0.393, 6.093], [2.869, 3.189, 7.323], [4.452, 8.063, 11.711], [0.127, 3.354, 7.627], [2.662, 10.019, 14.577], [7.943, 5.652, 6.044], [7.91, 9.407, 5.224], [9.315, 9.032, 12.238], [6.96, 10.434, 7.404], [2.556, 7.087, 10.131], [5.672, 6.67, 7.688], [6.789, 10.482, 5.783], [5.194, 10.15, 5.543], [3.082, 9.573, 9.666], [6.612, 10.411, 12.242], [5.534, 3.272, 6.449], [10.332, 7.997, 11.519], [0.074, 8.82, 5.747], [6.182, 8.06, 8.383], [6.534, 6.389, 6.356], [7.602, 4.289, 5.172], [2.514, 9.981, 5.841], [3.943, 3.288, 6.094], [5.286, 0.513, 10.026], [9.007, 8.393, 5.95], [6.774, 0.359, 10.722], [3.984, 0.674, 7.698], [2.973, 6.073, 6.262], [8.116, 2.613, 7.075], [3.692, 1.853, 5.339], [7.461, 5.309, 15.995], [0.445, 5.242, 13.103], [9.042, 3.619, 7.923], [3.614, 4.779, 5.44], [7.008, 1.477, 5.139], [4.587, 5.628, 10.92], [8.846, 6.849, 5.397], [1.889, 4.079, 9.418], [9.892, 1.992, 17.609], [8.65, 8.45, 7.548], [5.913, 5.393, 8.656], [3.83, 0.454, 9.301], [2.146, 2.799, 17.396], [8.03, 3.29, 10.816], [2.999, 3.136, 10.167], [5.435, 4.662, 10.002], [9.624, 6.535, 11.267], [4.499, 3.425, 9.589], [7.038, 2.917, 5.909], [7.615, 9.774, 9.8], [1.665, 5.462, 7.013], [3.015, 3.31, 11.772], [0.509, 6.04, 24.855], [2.723, 6.136, 17.249], [2.531, 4.302, 20.733], [8.149, 7.781, 22.846], [5.429, 0.786, 23.041], [10.067, 9.819, 17.605], [8.194, 2.53, 24.801], [1.543, 9.51, 21.124], [0.504, 2.54, 24.86], [2.73, 1.005, 17.511], [2.766, 7.865, 20.708], [7.917, 7.897, 20.806], [0.019, 6.155, 19.494], [0.502, 9.543, 24.861], [6.901, 4.281, 24.428], [5.198, 5.856, 19.478], [9.234, 7.828, 19.304], [3.221, 4.139, 15.285], [0.03, 6.288, 17.357], [6.488, 4.267, 19.198], [8.149, 4.279, 22.843], [8.194, 9.526, 24.806], [5.428, 4.286, 23.038], [1.651, 7.791, 24.432], [0.179, 0.788, 23.044], [2.836, 0.662, 20.729], [2.899, 7.797, 22.845], [4.118, 2.467, 21.169], [9.271, 1.096, 13.247], [8.149, 0.778, 22.848], [5.428, 7.789, 23.04], [5.34, 5.889, 14.715], [5.271, 2.637, 19.458], [0.177, 7.791, 23.045], [4.313, 2.536, 23.327], [6.9, 7.781, 24.431], [6.706, 4.198, 10.855], [6.923, 8.416, 13.977], [1.649, 0.791, 24.435], [8.198, 6.025, 24.801], [9.564, 2.535, 23.329], [9.31, 2.812, 21.172], [5.752, 2.534, 24.855], [2.945, 9.542, 24.805], [3.955, 4.233, 19.304], [1.214, 4.473, 19.067], [7.949, 4.316, 20.687], [0.121, 9.475, 19.664], [10.464, 2.724, 19.402], [1.529, 6.102, 20.95], [6.757, 6.25, 20.655], [7.956, 0.636, 20.583], [2.9, 4.289, 22.842], [2.95, 6.041, 24.796], [2.947, 2.544, 24.804], [9.566, 6.035, 23.329], [1.604, 2.485, 20.689], [1.364, 2.223, 13.705], [4.207, 7.658, 19.058], [9.562, 9.538, 23.332], [6.898, 0.781, 24.432], [1.34, 7.854, 19.138], [5.756, 6.034, 24.852], [4.317, 6.038, 23.323], [9.271, 6.002, 21.212], [0.178, 4.286, 23.044], [4.043, 6.049, 21.172], [3.11, 0.808, 15.525], [1.654, 4.288, 24.43], [4.312, 9.538, 23.331], [5.751, 9.534, 24.859], [2.9, 0.795, 22.849], [3.729, 8.762, 14.808], [4.152, 7.802, 16.896], [4.145, 1.014, 18.922], [9.857, 0.824, 19.912], [8.389, 5.951, 13.498], [4.016, 9.539, 21.196], [4.968, 2.792, 14.043], [6.805, 2.308, 20.693], [0.601, 8.216, 16.516], [7.389, 6.919, 15.023], [9.15, 10.028, 14.074], [6.838, 9.496, 20.549], [5.056, 9.347, 13.068], [8.567, 0.429, 15.851], [5.991, 8.197, 16.447], [2.696, 9.125, 17.118], [7.764, 0.63, 18.473], [0.181, 3.938, 15.728], [5.274, 4.336, 15.847], [3.112, 2.474, 13.711], [9.251, 8.302, 15.164], [5.284, 2.94, 17.094], [3.26, 0.148, 13.169], [9.242, 4.422, 19.187], [1.435, 4.814, 16.616], [9.302, 9.427, 21.288], [5.207, 5.909, 17.365], [1.485, 6.676, 15.036], [1.097, 9.694, 14.82]]}, "structure_after_r2SCAN": {"cell_angstrom": [10.5, 10.5, 30.0], "elements": "O O Si O O Si O O O O Si Si O Si O O Si Si Si O Si O O O Si Si O O O O Si Si O O O O Si O O O O O Si O Si Si O Si O O O O Si O O O O O O O O Si O Si Si Si O O Si O O O O O Hf O O O O O O Hf Hf Hf Hf O Hf Hf O O O O O O O Hf O Hf O O O O O O Hf O Hf Hf O O Hf O Hf O O O O O Hf Hf Hf O O Hf O O O Hf O O O Hf Hf O O Hf O O O O Hf Hf O O O U O O O O O O Yb U U O Yb O O O O O U U O O O O U O O O O", "tags": "10011100110111100111001010010100011010000001010000110001011001111111010121122121211112211111222221211221122211222122111111112222111221221211222211111111111111111111111111111", "positions_angstrom": [[0.431, 8.668, 10.162], [4.109, 6.675, 7.268], [1.584, 4.051, 7.791], [0.893, 7.886, 12.623], [8.928, 3.959, 11.987], [1.369, 6.571, 13.449], [2.352, 7.379, 5.515], [8.678, 5.124, 7.408], [2.774, 1.602, 9.828], [8.843, 3.537, 9.484], [1.629, 8.667, 6.235], [9.329, 5.445, 12.473], [2.765, 6.178, 12.727], [1.9, 8.465, 9.454], [7.542, 1.786, 10.797], [1.655, 8.47, 7.861], [7.398, 9.168, 8.324], [3.511, 6.823, 11.41], [8.528, 0.656, 17.302], [1.111, 0.412, 18.904], [3.836, 0.393, 6.093], [2.869, 3.189, 7.323], [4.302, 8.134, 11.816], [0.127, 3.354, 7.627], [2.292, 10.097, 14.467], [7.943, 5.652, 6.044], [7.91, 9.407, 5.224], [9.2, 9.099, 12.188], [6.96, 10.434, 7.404], [2.498, 7.12, 10.154], [5.672, 6.67, 7.688], [6.789, 10.482, 5.783], [5.194, 10.15, 5.543], [3.014, 9.608, 9.682], [6.597, 10.414, 12.269], [5.534, 3.272, 6.449], [10.237, 8.056, 11.491], [0.074, 8.82, 5.747], [6.182, 8.06, 8.383], [6.534, 6.389, 6.356], [7.602, 4.289, 5.172], [2.514, 9.981, 5.841], [3.943, 3.288, 6.094], [5.231, 0.496, 10.087], [9.007, 8.393, 5.95], [6.751, 0.373, 10.733], [3.984, 0.674, 7.698], [2.973, 6.073, 6.262], [8.116, 2.613, 7.075], [3.692, 1.853, 5.339], [7.202, 5.425, 16.099], [0.286, 5.381, 13.185], [9.042, 3.619, 7.923], [3.614, 4.779, 5.44], [7.008, 1.477, 5.139], [4.577, 5.73, 10.944], [8.846, 6.849, 5.397], [1.863, 4.111, 9.413], [9.353, 2.041, 17.496], [8.65, 8.45, 7.548], [5.913, 5.393, 8.656], [3.795, 0.464, 9.298], [1.639, 2.779, 17.194], [7.991, 3.326, 10.821], [2.958, 3.166, 10.161], [5.41, 4.733, 10.03], [9.494, 6.602, 11.3], [4.465, 3.49, 9.649], [7.038, 2.917, 5.909], [7.588, 9.796, 9.803], [1.665, 5.462, 7.013], [2.902, 3.332, 11.77], [-0.062, 6.095, 24.716], [2.203, 6.375, 17.313], [1.993, 4.356, 20.618], [7.578, 7.836, 22.707], [4.857, 0.841, 22.902], [9.594, 9.865, 17.471], [7.622, 2.585, 24.661], [0.986, 9.549, 20.974], [-0.068, 2.595, 24.721], [2.241, 0.95, 17.421], [2.224, 7.937, 20.562], [7.374, 7.938, 20.678], [-0.543, 6.204, 19.358], [-0.07, 9.598, 24.722], [6.33, 4.336, 24.288], [4.65, 5.9, 19.384], [8.704, 7.855, 19.164], [3.005, 4.216, 15.32], [-0.43, 6.256, 17.199], [5.933, 4.32, 19.124], [7.578, 4.334, 22.703], [7.622, 9.581, 24.667], [4.857, 4.341, 22.898], [1.08, 7.846, 24.293], [-0.393, 0.843, 22.905], [2.279, 0.722, 20.62], [2.328, 7.852, 22.706], [3.55, 2.532, 21.051], [9.118, 1.15, 13.23], [7.578, 0.833, 22.709], [4.857, 7.844, 22.9], [5.206, 5.784, 14.597], [4.723, 2.693, 19.364], [-0.395, 7.846, 22.906], [3.742, 2.592, 23.188], [6.328, 7.836, 24.291], [6.674, 4.246, 10.877], [6.623, 8.452, 13.98], [1.078, 0.846, 24.296], [7.627, 6.08, 24.662], [8.993, 2.59, 23.19], [8.753, 2.874, 21.044], [5.181, 2.589, 24.716], [2.373, 9.597, 24.666], [3.398, 4.284, 19.186], [0.696, 4.503, 18.885], [7.412, 4.382, 20.574], [-0.438, 9.533, 19.543], [9.89, 2.748, 19.308], [0.975, 6.149, 20.756], [6.21, 6.305, 20.538], [7.395, 0.646, 20.449], [2.329, 4.344, 22.702], [2.378, 6.096, 24.657], [2.376, 2.599, 24.664], [8.995, 6.09, 23.189], [1.047, 2.555, 20.542], [1.045, 2.382, 13.61], [3.775, 7.717, 18.895], [8.991, 9.593, 23.193], [6.327, 0.836, 24.293], [0.79, 7.937, 18.964], [5.185, 6.09, 24.712], [3.745, 6.093, 23.184], [8.724, 6.058, 21.073], [-0.393, 4.341, 22.904], [3.477, 6.113, 21.033], [2.699, 0.892, 15.434], [1.083, 4.343, 24.291], [3.741, 9.593, 23.191], [5.18, 9.589, 24.719], [2.328, 0.85, 22.709], [3.42, 8.901, 14.71], [3.634, 7.721, 16.732], [3.591, 1.077, 18.841], [9.302, 0.875, 19.806], [8.185, 5.994, 13.522], [3.443, 9.59, 21.042], [4.698, 2.779, 14.093], [6.265, 2.318, 20.54], [0.247, 8.219, 16.527], [7.122, 6.96, 15.022], [8.852, 10.05, 13.994], [6.285, 9.519, 20.407], [4.827, 9.566, 13.04], [8.078, 0.456, 15.7], [5.512, 8.078, 16.413], [2.285, 9.226, 17.011], [7.266, 0.599, 18.332], [-0.224, 4.052, 15.557], [5.059, 4.27, 15.802], [2.813, 2.564, 13.708], [8.939, 8.281, 15.133], [4.864, 2.884, 17.077], [2.928, 0.274, 13.086], [8.718, 4.477, 19.073], [1.014, 4.758, 16.653], [8.741, 9.468, 21.143], [4.661, 5.783, 17.229], [1.401, 6.839, 15.045], [0.72, 9.769, 14.722]]}, "run_times": ["melt and quench of 2 cells with the learned potential PET-MAD, 64 runs (173 atoms): 2,969 to 5,810 s each on 4 vCPUs (AMD EPYC, Intel Xeon).", "r²SCAN relaxation in VASP, 127 runs (173 atoms): 1,730 to 6,597 s each on 16 vCPUs (AMD EPYC, Intel Xeon).", "HSE06 single point in VASP, 4 runs (173 atoms): 1,782 to 3,195 s each on 16 vCPUs (AMD EPYC, Intel Xeon).", "r²SCAN relaxation in VASP, with no result as it passed its time limit: 24,004 s on 16 vCPUs (Intel Xeon)."]}